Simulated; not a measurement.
{"formula": "Sc6TeO12", "space_group": "R-3", "property": "electronic permittivity and Born charges", "method": {"name": "HSE06 perturbation theory, with the ions held, on the structure from r²SCAN", "program": "dft", "known_error": "In our tests of HSE06 on 19 crystals without moments, the electronic permittivity was typically 2% from the measured one, and at worst 35% too low."}, "notes": ["The indices and the reflectance, at normal incidence, hold well below the gap and above the vibrations, and the polarisability is by Clausius and Mossotti's relation. A single permittivity is a mean over directions, and the single index and the reflectance follow from the mean electronic permittivity. The principal indices are listed lowest first, and the birefringence is their spread.", "Tensors have x along a and y in the plane of a and b, and a Born tensor is that of the atom at its site's listed position, with a row for each direction of the field. An element's sites are numbered in the structure's order.", "The structure's stability wasn't tested in HSE06.", "The values leave out spin–orbit coupling.", "The remaining notes are on the crystal's structure and ground state.", "The gap in r²SCAN is typically 20 to 30% too narrow, by our tests."], "values": {"electronic_permittivity": 4.02, "refractive_index": 2.01, "principal_refractive_indices": [1.982, 2.017, 2.017], "birefringence": 0.035, "reflectance_below_the_gap": 0.112, "electronic_polarisability_Å3_per_formula_unit": 25.9, "electronic_permittivity_tensor": [[4.07, 0, 0], [0, 4.07, 0], [0, 0, 3.93]], "born_charges_e": [{"site": "Sc", "mean": 3.79, "tensor": [[4.06, 0.21, -0.34], [0.12, 3.53, -0.13], [-0.42, 0.15, 3.78]]}, {"site": "Te", "mean": 5.38, "tensor": [[5.66, -0.19, 0], [0.19, 5.66, 0], [0, 0, 4.84]]}, {"site": "O1", "mean": -2.5, "tensor": [[-2.69, -0.33, -0.09], [-0.29, -2.58, 0.18], [-0.09, 0.06, -2.23]]}, {"site": "O2", "mean": -2.19, "tensor": [[-1.98, 0.4, -0.13], [0.39, -2.22, 0.37], [-0.18, 0.44, -2.36]]}]}, "structure": {"cell": {"a": 9.253, "c": 8.736}, "sites": [["Sc", "18f", 0.0341, 0.249, 0.64], ["Te", "3a", 0, 0, 0], ["O", "18f", 0.0252, 0.2182, 0.3959], ["O", "18f", 0.0286, 0.1881, 0.8821]], "relaxed_in": "r²SCAN", "starting_structure": "a calculated one from the Materials Cloud three-dimensional crystals database, as copied in the data set Massive Atomic Diversity"}, "ground_state": {"method": "r²SCAN", "program": "dft", "energy_above_hull_meV_per_atom": 0, "magnetic_order": "none"}, "run_times": {"this_property": ["HSE06 single point (19 atoms, 3×3×3 k-mesh): 50 s on 16 vCPUs (AMD EPYC).", "HSE06 DFPT permittivity and Born charges with their ground state (19 atoms, 3×3×3 k-mesh): 6.2 min on 16 vCPUs (Intel Xeon).", "Together these used 1.9 vCPU-hours."]}}